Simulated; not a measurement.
{"formula": "BaGaH5", "space_group": "P2_1", "property": "relaxed structure and formation energy", "method": {"name": "r²SCAN", "program": "dft", "known_error": "On compounds other than oxides and halides in our tests, it missed measured formation enthalpies by 0.06 eV per atom and volumes by 1.6% on average. Its competing phases and elements may have used any of our builds. Put on one zero, their energies agreed within 0.13 meV per atom in nine of ten, but about one magnetic run in fifty ended in another state."}, "notes": ["A learned potential took the relaxation's first steps, and DFT finished it. No distortion of lower symmetry was looked for, except any that an order of spins or orbitals brings, so the crystal may be unstable against one.", "The hull is built from a list of measured and predicted phases of these elements, in the same method. Most of those were relaxed by a learned potential and then loosely by DFT, which in a few left the potential's cell as it was.", "The formation energy leaves out zero-point energy, which matters with so much hydrogen.", "A label such as H1 counts that element's sites, in the structure's order.", "The formation energy is relative to bcc Ba, α-Ga and H₂ molecules.", "The gap in r²SCAN is typically 20 to 30% too narrow, by our tests."], "values": {"formation_energy_eV_per_atom": -0.339, "energy_above_hull_meV_per_atom": 0, "cohesive_energy_eV_per_atom": 2.7, "band_gap_eV": 3.59, "gap_is_direct": false, "least_direct_gap_eV": 3.92, "density_g_per_cm3": 3.59, "volume_Å3_per_atom": 14.03, "magnetic_order": "none", "dimensions_of_bonding": 3, "is_polar": true, "nearest_neighbours_Å": {"Ga–H": 1.56, "Ba–H": 2.67, "H–H": 2.7}, "neighbours": {"Ba": "11 H at 2.67 to 2.95 Å", "Ga": "4 H (1 at 1.56 and 3 at 1.59 Å) [GaH₄ tetrahedron, angles 105 to 115°]", "H1, H4 and H5": "1 Ga at 1.59 Å and 2 Ba at 2.67 to 2.95 Å", "H2": "1 Ga at 1.56 Å and 1 Ba at 2.67 Å", "H3": "2 H at 2.70 and 2.72 Å and 4 Ba (1 at 2.74, 1 at 2.77 and 2 at 2.80 Å)"}, "shortest_distances_of_other_pairs_Å": {"Ba–Ga": 3.55}, "lowest_mixture_of_other_formulas": [{"formula": "H2", "share_of_atoms": 0.429}, {"formula": "BaGa2H2", "space_group": "P-3m1", "share_of_atoms": 0.357, "formation_energy_eV_per_atom": -0.555, "structure_is_from": "the Materials Project"}, {"formula": "BaH2", "space_group": "Pnma", "share_of_atoms": 0.214, "formation_energy_eV_per_atom": -0.637, "structure_is_from": "the Materials Project"}], "energy_above_that_mixture_meV_per_atom": -4}, "structure": {"cell": {"a": 4.991, "b": 4.564, "c": 8.623, "beta": 90.03}, "sites": [["Ba", "2a", 0.2491, 0, 0.3375], ["Ga", "2a", 0.2514, 0.0892, 0.8586], ["H", "2a", -0.0037, 0.9839, 0.7627], ["H", "2a", 0.2477, 0.9724, 0.0283], ["H", "2a", 0.2507, 0.4965, 0.5162], ["H", "2a", 0.2513, 0.4359, 0.8415], ["H", "2a", 0.4894, 0.4842, 0.2333]], "relaxed_in": "r²SCAN", "before_relaxation": {"source": "a calculated one from the Materials Project", "space_group": "P2_1", "cell": {"a": 5.014, "b": 4.587, "c": 8.626, "beta": 90.15}, "sites": [["Ba", "2a", 0.2456, 0, 0.3379], ["Ga", "2a", 0.2565, 0.0868, 0.8572], ["H", "2a", 0.0109, 0.9836, 0.7526], ["H", "2a", 0.2396, 0.9644, 0.0256], ["H", "2a", 0.2535, 0.4965, 0.5171], ["H", "2a", 0.2558, 0.4322, 0.8436], ["H", "2a", 0.4788, 0.4847, 0.2289]]}}, "notes_on_the_results": {"notes": ["The crystal's structure is within 0.1 Å of space group Pmn2_1.", "Through its 11 H, Ba shares faces with 2 Ba, edges with 6 Ba and 2 Ga, and corners with 3 Ga. Through its 4 H, Ga shares edges with 2 Ba, and corners with 3 Ba.", "No moments survive from a start with parallel spins.", "The band gap is indirect, from the zone-boundary point k = (0, 0, 0.5) to a point near k = (0, 0.12, 0). The least direct gap lies at a point near k = (0, 0.1, 0). Here k is in the reciprocal axes of the conventional cell."]}, "run_times": {"relaxation_and_ground_state": ["r²SCAN single point (14 atoms, 48 k-points, spin-polarised): 13 s on 4 vCPUs (AMD EPYC).", "r²SCAN relaxation, 2 runs (14 atoms): 11 s (192 k-points, 2 steps) and 14 s (48 k-points, 14 steps) on 16 vCPUs (AMD EPYC).", "r²SCAN single point with band energies (14 atoms, 48 k-points, bands at 119 k-points): 19 s on 16 vCPUs (Intel Xeon).", "r²SCAN single point with band energies (14 atoms, 48 k-points, bands at 30 k-points): 13 s on 4 vCPUs (AMD EPYC).", "Together these used 13 vCPU-minutes."]}}